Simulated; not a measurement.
{"formula": "Ta3O6N", "space_group": "Cm", "property": "effective masses", "method": {"name": "r²SCAN without spin–orbit coupling or phonons, as the bare bands' conductivity masses, averaged over each edge's carriers at 300 K", "program": "The DFT code and BoltzTraP2 26.3.1", "known_error": "We have no test on bands as narrow as its holes', whose masses depend strongly on the functional, and whose real carriers often hop as small polarons, while in our tests the electrons' masses of 12 semiconductors were 8% off HSE06's."}, "notes": ["A carrier's mass is the harmonic mean over directions.", "The distance to the next band is the least at one k-point, among the states within 0.1 eV of the edge.", "Spin–orbit coupling on its heavy atoms can change the masses markedly.", "Coordinates of k are in the reciprocal axes of the conventional cell.", "The remaining notes are on the crystal's structure and ground state.", "The gap in r²SCAN is typically 20 to 30% too narrow, by our tests."], "structure": {"cell": {"a": 20.724, "b": 3.855, "c": 11.924, "beta": 120}, "sites": [["Ta", "2a", 0, 0, 0], ["Ta", "2a", 0.0238, 0, 0.7457], ["Ta", "2a", 0.1027, 0, 0.3717], ["Ta", "2a", 0.2098, 0, 0.7411], ["Ta", "2a", 0.6284, 0, 0.0036], ["Ta", "2a", 0.7354, 0, 0.3705], ["Ta", "2a", 0.8113, 0, 0.0002], ["Ta", "2a", 0.8391, 0, 0.7391], ["Ta", "2a", 0.9199, 0, 0.373], ["O", "2a", 0.0184, 0, 0.3846], ["O", "2a", 0.0474, 0, 0.1844], ["O", "2a", 0.1269, 0, 0.7587], ["O", "2a", 0.1661, 0, 0.5629], ["O", "2a", 0.2104, 0, 0.37], ["O", "2a", 0.2946, 0, 0.9596], ["O", "2a", 0.3216, 0, 0.7477], ["O", "2a", 0.4187, 0, 0.3721], ["O", "2a", 0.5175, 0, 0.0019], ["O", "2a", 0.5477, 0, 0.7915], ["O", "2a", 0.6287, 0, 0.3742], ["O", "2a", 0.6715, 0, 0.1816], ["O", "2a", 0.7153, 0, 0.9959], ["O", "2a", 0.7904, 0, 0.559], ["O", "2a", 0.8199, 0, 0.3586], ["O", "2a", 0.8718, 0, 0.1776], ["O", "2a", 0.8957, 0, 0.9591], ["O", "2a", 0.9689, 0, 0.5671], ["N", "2a", 0.0923, 0, 0.969], ["N", "2a", 0.7481, 0, 0.7832], ["N", "2a", 0.9438, 0, 0.7915]], "relaxed_in": "r²SCAN", "starting_structure": "a calculated one from the Materials Project"}, "values": {"electron_mass_mₑ": 0.9, "electron_masses_by_direction_mₑ": {"along b": 0.47, "at 17° from c": 1.1, "at 17° from the normal to the bc plane": 3.3}, "electron_density_of_states_mass_mₑ": 1.1, "effective_density_of_conduction_states_at_300_K_per_cm3": 3e+19, "conduction_bottom_at": "Γ", "distance_to_the_next_conduction_band_eV": 0.29, "hole_mass_mₑ": 3.4, "hole_masses_by_direction_mₑ": {"along b": 1.5, "at 7° from a": 5.8, "at 7° from the normal to the ab plane": 21}, "hole_density_of_states_mass_mₑ": 4.9, "effective_density_of_valence_states_at_300_K_per_cm3": 2.7e+20, "valence_top_at": "near k = (0, 0.33, 0)", "distance_to_the_next_valence_band_eV": 0.12}, "ground_state": {"method": "r²SCAN", "program": "dft", "energy_above_hull_meV_per_atom": 9, "magnetic_order": "none"}, "run_times": {"this_property": ["r²SCAN single point with band energies, 5 runs (30 atoms, 24 k-points): from 21 s (bands at 43 k-points) to 74 s (bands at 320 k-points) on 16 vCPUs (AMD EPYC), summing to 4.9 min.", "r²SCAN single point with band energies (30 atoms, 24 k-points, bands at 1 k-point): 24 s on 4 vCPUs (AMD EPYC).", "BoltzTraP2, band interpolation and Boltzmann transport (30 atoms, 5 bands, 550 irreducible k-points): 4 s on 4 vCPUs (AMD EPYC).", "Together these used 81 vCPU-minutes."]}}